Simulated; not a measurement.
{"material": "Al0.75Sc0.25N with Gd on 12.5% of the cation sites, stress-free", "series": ["Al0.75Sc0.25N with 6 X on cation sites, in a cell of 48 formula units, stress-free: the element X changes", "Al0.75Sc0.25N with n Gd on cation sites, in a cell of 48 formula units, stress-free: the number n changes", "Wurtzites with 6 Gd on cation sites, in a cell of 48 formula units, stress-free: the host changes"], "method": "Plane-wave PAW DFT in our DFT code, with static nuclei, in a neutral periodic cell of 48 formula units, Al30Sc12Gd6N48. Structures were searched with the learned potential PET-MAD, which also proposed the steps, and relaxed on r²SCAN+rVV10's forces at the k-point (¼, ¼, ¼). Values in r²SCAN, PBEsol and LDA are each relaxed again in that functional, on its own lattice, and HSE06's are single points on the r²SCAN+rVV10 structures. Energies, gaps and charges are taken on four k-points that include Γ, after a search for lower electronic states, which also tries spin in the main method, and in the others if the gap is narrow. A gap is between the last filled and the first empty level there, a defect's included. The smooth cutoff is centred at 570 eV, or 510 eV in HSE06. The cell's size and c/a are free, and it keeps its hexagonal shape. The cations are in one fixed quasi-random arrangement. The 4f shell of Gd is held in the core. Coordinations are Hoppe's effective ones, with their weighted bond lengths. The dopants' and vacancies' sites aren't searched again in the reversed state, so it can differ in energy. Uniform reversal is a climbing elastic band on which the columns of atoms along c are held in step. The atoms are otherwise free. A barrier is its top over the starting state. That top wasn't tested for a second unstable direction, so a lower way may lie beside it. The polarisation is half the charge that a reversal moves along c, by Berry phases. Those phases, and the images' and the reversed state's energies, are at (¼, ¼, ¼). The steepest slope is the field along c at which the band's own path would run downhill throughout. Nothing is relaxed in a field, so it only estimates the intrinsic coercive field. Real films switch by nuclei and moving walls, at lower fields. The free path holds no atoms, and its barrier depends on the cell's size. It was searched with PET-MAD, on which its way between the saddles rests. The other methods have only the saddle that is highest in the main one.", "known_errors": ["The checks against measurements give mean differences, for r²SCAN+rVV10 unless another method is named. Our marks were set beforehand. A value's is in brackets, and changes between compositions or stresses have to be within 50% of their size, with 80% going the right way.", "The polarisation, against the remanent one of AlScN, AlBN, AlYN, AlGdN, GaScN and ZnMgO films: 7% off on 15 values (mark 10%); the changes are 37% off; 6 of 6 go the right way. This met our marks.", "The steepest slope of a uniform reversal's energy against its polarisation, in stress-free cells, against alloy films' coercive fields: 4.0 times as large on 9 values (mark 50%). This missed our marks. In clamped AlScN it's 6 times. Films switch by nuclei and moving walls.", "That slope's relative changes, against those of coercive fields: the changes are 39% off; 12 of 14 go the right way. This met our marks.", "Barriers have no measured values. Other dopants weren't checked, nor the effects of vacancies.", "VASP's r²SCAN+rVV10 differs by 1% on 6 barriers (of 228 meV per formula unit on average).", "In undoped crystals, on 24 barriers (of 409 meV per formula unit on average), the differences from the RPA are 3% for r²SCAN+rVV10, 4% for r²SCAN, 8% for PBEsol, 4% for LDA and 2% for HSE06.", "The free path is searched twice, the second time harder, and the lower sound one is kept. ", "Our DFT code warns that the Berry phases' mesh is coarse, but 2×2×4 k-points changed 7 polarisations by 0.2% at most.", "Another quasi-random arrangement of the dopants changed 12 uniform barriers by 4% on average, and 19 meV per formula unit at most."], "starting_state": {"r²SCAN+rVV10": {"a_A": 3.323, "c_A": 5.058, "c_over_a": 1.522, "mean_u": 0.3974, "least_and_most_buckling_of_a_column_A": [0.29, 0.66], "volume_per_cation_site_A3": 24.18, "by_element": {"Al": {"coordination": 3.9, "bond_A": 1.913, "bader_charge_e": 2.49}, "Gd": {"coordination": 4.1, "bond_A": 2.247, "bader_charge_e": 1.87}, "Sc": {"coordination": 4.0, "bond_A": 2.093, "bader_charge_e": 1.88}, "N": {"coordination": 3.6, "bond_A": 1.962, "bader_charge_e": -2.26}}}, "gap_eV": {"r²SCAN+rVV10": 3.42, "HSE06": 4.24}}, "uniform_reversal": {"by the layered hexagonal structure": {"motion": "Each buckled layer flattens, and buckles the other way.", "barrier_meV_per_formula_unit": {"r²SCAN+rVV10": 136.0, "r²SCAN": 145.2, "PBEsol": 97.3, "LDA": 93.2, "HSE06": 134.0}, "polarisation_uC_per_cm2": {"r²SCAN+rVV10": 104.9, "r²SCAN": 105.5, "PBEsol": 103.1, "LDA": 103.7}, "steepest_slope_as_a_field_there_and_back_MV_per_cm": {"r²SCAN+rVV10": [16.7, 17.1], "r²SCAN": [17.5, 18.1], "PBEsol": [12.6, 13.0], "LDA": [12.4, 12.8]}, "reversed_state's_energy_meV_per_formula_unit": {"r²SCAN+rVV10": 10.4, "r²SCAN": 9.8, "PBEsol": 8.7, "LDA": 9.7}, "r²SCAN+rVV10": {"anions'_mean_travel_against_the_cations_A": 1.049, "effective_charge_of_an_anion_over_that_travel_e": -3.02, "images": {"charge_switched_uC_per_cm2": [0.0, 6.8, 16.1, 29.5, 49.4, 78.4, 118.0, 143.5, 165.7, 182.5, 194.5, 203.2, 209.8], "energy_meV_per_formula_unit": [0.0, 6.9, 27.5, 60.7, 99.7, 127.6, 135.3, 128.2, 102.9, 68.0, 37.3, 17.3, 10.4], "largest_force_left_eV_per_A": 0.07}}, "top": {"r²SCAN+rVV10": {"a_A": 3.485, "c_A": 4.422, "c_over_a": 1.269, "mean_u": 0.5124, "least_and_most_buckling_of_a_column_A": [-0.07, -0.03], "volume_per_cation_site_A3": 23.25, "by_element": {"Al": {"coordination": 4.3, "bond_A": 1.975, "bader_charge_e": 2.5}, "Gd": {"coordination": 4.8, "bond_A": 2.262, "bader_charge_e": 1.85}, "Sc": {"coordination": 4.7, "bond_A": 2.124, "bader_charge_e": 1.88}, "N": {"coordination": 4.2, "bond_A": 2.027, "bader_charge_e": -2.26}}}, "gap_eV": {"r²SCAN+rVV10": 1.81, "HSE06": 2.57}}}}, "lowest_free_path_found": {"search": "PET-MAD relaxed 10 paths, towards 1 reversed state. The one that was kept, by its r²SCAN+rVV10 top, began as the route by the layered hexagonal structure, taken by single columns. It has 18 high summits in PET-MAD, of which r²SCAN+rVV10 refined 1.", "barrier_meV_per_formula_unit": {"r²SCAN+rVV10": 49.3, "r²SCAN": 46.0, "PBEsol": 47.6, "LDA": 50.1, "HSE06": 44.6}, "r²SCAN+rVV10": {"barrier_eV_per_cell": 2.37, "barrier_over_the_lowest_uniform_one": 0.36, "columns_at_the_top": {"under a fifth of the way": 10, "on their way": 1, "over four fifths of the way": 13}}, "top": {"r²SCAN+rVV10": {"a_A": 3.332, "c_A": 5.103, "c_over_a": 1.531, "mean_u": 0.5146, "least_and_most_buckling_of_a_column_A": [-0.68, 0.67], "volume_per_cation_site_A3": 24.54, "by_element": {"Al": {"coordination": 3.9, "bond_A": 1.907, "bader_charge_e": 2.49}, "Gd": {"coordination": 4.2, "bond_A": 2.26, "bader_charge_e": 1.88}, "Sc": {"coordination": 3.9, "bond_A": 2.09, "bader_charge_e": 1.88}, "N": {"coordination": 3.5, "bond_A": 1.956, "bader_charge_e": -2.26}}}, "gap_eV": {"r²SCAN+rVV10": 3.09, "HSE06": 3.88}}}, "changes": {"from": "AlN with Sc on 25% of the cation sites, stress-free", "the barrier to uniform reversal by the layered hexagonal structure, in meV per formula unit": {"r²SCAN+rVV10": 18.6, "r²SCAN": 18.4, "PBEsol": 11.9, "LDA": 13.4, "HSE06": 18.7, "methods_agree_on_the_sign": "yes"}, "the barrier on the lowest free path found, in meV per formula unit": {"r²SCAN+rVV10": -25.9, "r²SCAN": -27.2, "PBEsol": -23.8, "LDA": -23.3, "HSE06": -27.7, "methods_agree_on_the_sign": "yes"}, "the polarisation that reverses by the layered hexagonal structure, in μC/cm²": {"r²SCAN+rVV10": -12.0, "r²SCAN": -11.8, "PBEsol": -12.5, "LDA": -12.9, "methods_agree_on_the_sign": "yes"}}, "r²SCAN+rVV10_structure_at_the_top_by_the_layered_hexagonal_structure": {"cell_A": [[10.454, 0.0, 0.0], [0.0, 12.072, 0.0], [0.0, 0.0, 8.844]], "fractional_positions": {"Al": "0.9969 0.9990 0.9727; 0.1627 0.2378 0.9770; 0.9963 0.1551 0.2145; 0.1740 0.4134 0.2117; 0.9906 0.9992 0.4699; 0.9954 0.1505 0.7270; 0.0029 0.4946 0.9827; 0.1591 0.9237 0.2272; 0.0056 0.5007 0.4614; 0.1638 0.7562 0.4763; 0.9955 0.6712 0.7264; 0.1562 0.9191 0.7150; 0.3390 0.1637 0.2142; 0.4986 0.4105 0.2263; 0.5104 0.2447 0.4662; 0.3379 0.5044 0.9779; 0.5005 0.7587 0.9655; 0.5022 0.9234 0.2222; 0.4982 0.7585 0.4751; 0.5049 0.9190 0.7193; 0.8426 0.2374 0.9771; 0.6693 0.1627 0.2258; 0.6667 0.0049 0.4691; 0.8323 0.2311 0.4654; 0.6719 0.1585 0.7175; 0.8259 0.7610 0.9658; 0.8302 0.9280 0.2151; 0.6609 0.5013 0.4627; 0.6601 0.6760 0.7206; 0.8317 0.9258 0.7285", "Gd": "0.1645 0.2429 0.4646; 0.1676 0.4163 0.7315; 0.9957 0.6703 0.2196; 0.8353 0.4061 0.7162; 0.6729 0.5054 0.9762; 0.8274 0.7590 0.4814", "Sc": "0.1590 0.7563 0.9636; 0.3265 0.9935 0.9751; 0.5066 0.2493 0.9787; 0.3360 0.9917 0.4698; 0.3405 0.1588 0.7276; 0.5046 0.4154 0.7128; 0.3352 0.6774 0.2193; 0.3381 0.5074 0.4620; 0.3361 0.6795 0.7203; 0.6673 0.0011 0.9738; 0.8398 0.3999 0.2281; 0.6547 0.6782 0.2221", "N": "0.9958 0.9975 0.2259; 0.1681 0.2422 0.2064; 0.9845 0.1520 0.4730; 0.1638 0.4279 0.4628; 0.9974 0.9951 0.7304; 0.1534 0.2267 0.7453; 0.9987 0.1575 0.9849; 0.1725 0.4187 0.9922; 0.0132 0.4863 0.2225; 0.1716 0.7696 0.2322; 0.0144 0.6596 0.4920; 0.1473 0.9167 0.4756; 0.9985 0.5182 0.7369; 0.1521 0.7613 0.7235; 0.9828 0.6635 0.9640; 0.1503 0.9233 0.9805; 0.3315 0.0013 0.2273; 0.5035 0.2454 0.2304; 0.3573 0.1621 0.4752; 0.5083 0.4059 0.4678; 0.3311 0.9832 0.7247; 0.5192 0.2417 0.7258; 0.3299 0.1669 0.9804; 0.4868 0.4181 0.9849; 0.3382 0.4948 0.2228; 0.4958 0.7702 0.2306; 0.3320 0.6871 0.4779; 0.5154 0.9158 0.4762; 0.3462 0.5112 0.7304; 0.5107 0.7638 0.7245; 0.3428 0.6697 0.9763; 0.4985 0.9121 0.9797; 0.6644 0.0031 0.2307; 0.8356 0.2280 0.2334; 0.6671 0.1645 0.4705; 0.8416 0.4114 0.4645; 0.6635 0.0008 0.7242; 0.8358 0.2185 0.7246; 0.6820 0.1709 0.9862; 0.8578 0.3958 0.9855; 0.6597 0.4953 0.2407; 0.8174 0.7735 0.2142; 0.6423 0.6619 0.4793; 0.8280 0.9404 0.4838; 0.6622 0.5177 0.7110; 0.8273 0.7595 0.7404; 0.6613 0.6899 0.9722; 0.8414 0.9199 0.9731"}}, "run_times": ["one route's r²SCAN+rVV10 relaxations and elastic bands in our DFT code, with starts and steps from PET-MAD (96 atoms): 698 s on 8 vCPUs (AMD EPYC).", "a search for paths with PET-MAD, and its r²SCAN+rVV10 saddles in our DFT code, 2 runs (96 atoms): 4,176 to 7,736 s each on 8 vCPUs (Intel Xeon).", "r²SCAN+rVV10 single points in our DFT code, with a search for lower electronic states and Bader charges (96 atoms): 647 s on 8 vCPUs (AMD EPYC).", "the phases, bands and saddle relaxed again in r²SCAN, in our DFT code, with steps from PET-MAD (96 atoms): 514 s on 8 vCPUs (AMD EPYC).", "r²SCAN single points in our DFT code, with a search for lower electronic states (96 atoms): 319 s on 8 vCPUs (AMD EPYC).", "the phases, bands and saddle relaxed again in PBEsol, in our DFT code, with steps from PET-MAD (96 atoms): 442 s on 8 vCPUs (AMD EPYC).", "PBEsol single points in our DFT code, with a search for lower electronic states (96 atoms): 317 s on 8 vCPUs (AMD EPYC).", "the phases, bands and saddle relaxed again in LDA, in our DFT code, with steps from PET-MAD (96 atoms): 729 s on 8 vCPUs (Intel Xeon).", "LDA single points in our DFT code, with a search for lower electronic states (96 atoms): 279 s on 8 vCPUs (Intel Xeon).", "HSE06 single points in our DFT code, with a search for lower electronic states (96 atoms): 56 s on one H100.", "r²SCAN+rVV10 single points in our DFT code, with a search for lower electronic states and Berry phases (96 atoms): 814 s on 8 vCPUs (Intel Xeon).", "r²SCAN single points in our DFT code, with a search for lower electronic states and Berry phases (96 atoms): 390 s on 8 vCPUs (AMD EPYC).", "PBEsol single points in our DFT code, with a search for lower electronic states and Berry phases (96 atoms): 327 s on 8 vCPUs (AMD EPYC).", "LDA single points in our DFT code, with a search for lower electronic states and Berry phases (96 atoms): 395 s on 8 vCPUs (Intel Xeon)."]}